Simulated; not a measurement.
{"formula": "LaSc5Ag4", "space_group": "P4/mmm", "property": "plasma frequency and Fermi velocity", "method": {"name": "r²SCAN", "program": "The DFT code and BoltzTraP2 26.3.1", "known_error": "In our tests on 28 metals, its plasma frequencies missed the measured ones by 13% in the median and were mostly too high, most of all in the magnets Fe and FeSn, at 1.7 and 2.6 times the measured."}, "notes": ["BoltzTraP2 interpolated the bands from 630 irreducible k-points. The sums over the Fermi surface are at 300 K, without spin–orbit coupling. The plasma frequency is Drude's, unscreened. All electrons are taken to have one mean free path λ, which isn't calculated. Correlations that make electrons heavier are left out."], "values": {"plasma_frequency_eV": 4.03, "rms_fermi_velocity_1e5_m_per_s": 4.02, "resistivity_times_mean_free_path_1e-16_ohm_m2": 12.8, "lowest_plasma_frequency_eV": 2.61, "highest_plasma_frequency_eV": 4.57, "resistivity_times_mean_free_path_along_best_axis_1e-16_ohm_m2": 10.1, "resistivity_times_mean_free_path_along_worst_axis_1e-16_ohm_m2": 26.9}, "structure": {"cell": {"a": 3.42, "c": 18.929}, "sites": [["La", "1a", 0, 0, 0], ["Sc", "1d", 0.5, 0.5, 0.5], ["Sc", "2h", 0.5, 0.5, 0.1405], ["Sc", "2h", 0.5, 0.5, 0.3196], ["Ag", "2g", 0, 0, 0.228], ["Ag", "2g", 0, 0, 0.4109]], "relaxed_in": "r²SCAN", "starting_structure": "a calculated one from the Alexandria database"}, "ground_state": {"method": "r²SCAN", "program": "dft", "energy_above_hull_meV_per_atom": 38, "magnetic_order": "none"}, "notes_on_the_results": {"notes": ["The plasma frequency is 4.57 eV in the ab plane and 2.61 along c, with a root mean square of 4.03. On their own k-mesh, these sums have 0.85 states per eV and atom at the Fermi level.", "The resistivity times λ is 10.1 × 10⁻¹⁶ Ω m² in the ab plane and 26.9 along c, with a harmonic mean of 12.8."]}, "run_times": {"this_property": ["r²SCAN single point with band energies (10 atoms, 256 k-points, bands at 56 k-points): 26 s on 4 vCPUs (AMD EPYC).", "r²SCAN single point with band energies, 6 runs (10 atoms, 256 k-points): from 10 s (bands at 120 k-points) to 21 s (bands at 320 k-points) on 16 vCPUs (AMD EPYC), summing to 1.7 min.", "BoltzTraP2, band interpolation and Boltzmann transport, 4 runs (10 atoms, 10 bands): from 4 s (56 irreducible k-points) to 8 s (630 irreducible k-points) on 4 vCPUs (AMD EPYC), summing to 25 s.", "Together these used 30 vCPU-minutes."]}}